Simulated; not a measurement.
{"material": "P-6m2 NbN(10-10) on Pnma NiSi(111)", "family": "joints between two conductors", "design": {"substrate": "NiSi", "film": "NbN P-6m2", "fit": 1}, "method": "One abrupt interface between two stoichiometric slabs in vacuum, at 0 K, with the film strained to the substrate. Indices are on the axes of each space group's standard setting. Each crystal was relaxed beforehand in r²SCAN+rVV10 in VASP. The learned potential PET-MAD ranked its faces and endings, and with D3 chose the arrangement, and but for magnetic metals and some other magnets set the film's thinning and inner displacements and each slab's far face, which DFT holds as they are. r²SCAN+rVV10 in our DFT code (PAW, 480 eV, dipole correction) relaxed up to 6 Å on each side of the interface, and the same atoms of each slab alone, for up to three pairs of endings. The values are those of the pair with the highest work of separation less the cost of its two cuts, which is the potential's less what the bare slabs gain in DFT.", "check_against_measurements": {"summary": "The works were compared with published values for 30 pairs. The 6 pairs of solid elements, whose values rest on estimated surface energies, were 0.27 J/m² off (root mean square), but the 24 of a metal on a carbide, nitride or boride, mostly measured as liquid drops and then raised by 28% (the median by which the solid metals' calculated surface energies exceed their liquids' measured surface tensions), were 1.3 J/m² too high on average, and their differences hardly beat predicting none (1.15 against 1.26 J/m²). The work functions of 41 faces, nearly all of elements, were 0.31 eV off, and 0.11 eV too low on average. Works between other compounds, and the distance, are unchecked. About a fifth of the library was added after this comparison: most of its magnets, ordered alloys and semimetals, every crystal of over 24 atoms, and those with Pr, Nd or a noble gas.", "properties": {"work of separation": {"bar": "missed, with an error in a change of 1.18 J/m², against a bar of 0.45 and 1.44 for predicting no change", "least_change_taken_as_resolved": "1.45 J/m²"}, "contact potential": {"bar": "missed, with an error in a change of 0.41 eV, against a bar of 0.30 and 0.82 for predicting no change", "least_change_taken_as_resolved": "0.45 eV"}}}, "warnings": ["Nothing tests how far the two crystals would react in time, or whether this interface could be grown. Other faces, endings or oxygen contents can give very different values."], "caution": "Some of these results are doubtful; see the notes after them.", "substrate": {"formula": "NiSi", "space_group": "Pnma", "lattice_lengths_A": [5.109, 3.329, 5.567], "face": "(111)", "cells_in_the_ending": 1, "outer_planes_before_relaxing": "Ni₂, NiSi at 1.1 Å, NiSi₂ at 1.4 Å, Si at 1.8 Å", "on_the_relaxed_bare_face": "each element's outermost atom lies at a depth of 0.0 Å for Ni and 0.7 Å for Si", "bare_work_function_eV": 4.52}, "film": {"formula": "NbN", "space_group": "P-6m2", "lattice_lengths_A": [2.948, 2.948, 2.873], "face": "(10-10)", "cells_in_the_ending": 1, "outer_planes_before_relaxing": "N, Nb at 0.9 Å, N at 2.6 Å", "on_the_relaxed_bare_face": "each element's outermost atom lies at a depth of 0.0 Å for N and 0.6 Å for Nb", "note": "The lattice lengths are the unstrained crystal's, and the bare levels the strained film's.", "bare_work_function_eV": 5.59}, "fit": "9 cells of NbN(10-10) on 2 of NiSi(111), with [1-216] along [01-1], in 75.9 Å² and 170 atoms; the film is strained by +1.0% and −1.3% in the plane and +0.1% along its normal", "values": {"work_of_separation_J_per_m2": 2.44, "shortest_distance_across_A": 1.77, "contact_potential_eV": 1.08}, "standard_errors": {}, "definitions": {"work_of_separation_J_per_m2": "The energy to part the interface into two relaxed slabs, with the film still strained.", "shortest_distance_across_A": "The shortest distance between an atom of the substrate and one of the film.", "contact_potential_eV": "The film's work function less the substrate's, on the bare faces that join."}, "search": ["the learned potential PET-MAD, with D3's dispersion, relaxed 30 placings of 3 pairs of endings, and has a work of separation of 2.61 J/m² for this one", "NiSi ends, before relaxing and in one cell of its face, in Ni₂, NiSi at 1.1 Å, NiSi₂ at 1.4 Å, Si at 1.8 Å", "NbN ends, before relaxing and in one cell of its face, in N, Nb at 0.9 Å, N at 2.6 Å"], "other_endings": ["in the same DFT with NiSi ending in Ni, NiSi at 0.8 Å, NiSi₂ at 1.2 Å, Si at 1.5 Å (the cut goes through a plane of Ni₂, and leaves it partly filled, with Ni), which ranks 0.13 J/m² behind: contact potential +0.82 eV and work of separation 2.20 J/m², with a bare work function of 4.77 eV for NiSi and N–Si nearest across (its joined cell's furthest atom, of Ni, moved 0.92 Å)", "in the same DFT with NiSi ending in NiSi, NiSi₂ at 0.4 Å, Si at 0.8 Å, Ni₂ at 1.6 Å, which ranks 0.21 J/m² behind: contact potential +0.75 eV and work of separation 2.22 J/m², with a bare work function of 4.84 eV for NiSi and N–Si nearest across (its joined cell's furthest atom, of Si, moved 1.56 Å; less sure, for a rearranged joined cell)"], "bonding": "shortest distance across 1.77 Å (N–Si, the film's atom first); contacts within 1.17 times their covalent radii and 0.7 Å of both atoms' shortest: N–Si 4.0 per nm² at 1.77–1.81 Å, N–Ni 7.9 per nm² at 1.88–2.14 Å", "structure": {"cell_A": [[-1.817, 6.226, 0.0], [-10.378, -6.226, 0.0], [0.0, 0.0, 38.4]], "symbols": "Si Ni Si Si Ni Si Ni Ni Si Ni Si Si Ni Si Ni Ni Si Ni Si Si Ni Si Ni Ni Si Ni Si Si Ni Si Ni Ni Si Ni Si Si Ni Si Ni Ni Si Ni Si Si Ni Si Ni Ni Si Ni Si Si Ni Si Ni Ni Si Ni Si Si Ni Si Ni Ni Si Ni Si Si Ni Si Ni Ni Si Ni Si Si Ni Si Ni Ni Nb N Nb N Nb N Nb N Nb N Nb N Nb N Nb N Nb N Nb N Nb N Nb N Nb N Nb N Nb N Nb N Nb N Nb N Nb N Nb N Nb N Nb N Nb N Nb N Nb N Nb N Nb N Nb N Nb N Nb N Nb N Nb N Nb N Nb N Nb N Nb N Nb N Nb N Nb N Nb N Nb N Nb N Nb N Nb N Nb N", "substrate_atoms": 80, "positions_from_the_learned_potential_A": [[-3.02, 2.71, 7.41], [-1.38, 1.14, 7.6], [-2.98, -0.51, 7.58], [-5.32, 0.24, 7.59], [-2.57, 4.87, 7.85], [-5.01, -2.79, 7.98], [-4.67, 3.71, 8.72], [-3.71, 1.23, 9.04], [-1.45, 1.58, 9.79], [-5.86, 0.02, 9.95], [-2.97, 4.47, 10.1], [-3.6, -0.77, 10.14], [-5.0, -2.51, 10.35], [-5.11, 2.19, 10.5], [-2.88, 2.49, 11.27], [-1.91, 0.01, 11.51], [-5.76, 0.31, 12.23], [-4.05, -1.22, 12.44], [-1.18, 3.25, 12.59], [-3.62, 4.25, 12.65], [-5.03, 2.49, 12.79], [-3.32, 0.96, 13.0], [-1.09, 1.27, 13.71], [-1.92, 5.03, 14.01], [-3.96, -0.96, 14.77], [-4.02, 3.81, 14.95], [-5.47, 1.93, 15.08], [-1.84, 3.01, 15.06], [-3.26, 1.27, 15.23], [-1.47, -0.15, 15.54], [-5.4, -0.09, 16.27], [-6.1, 3.59, 16.43], [-4.0, 4.44, 17.18], [-2.31, 2.76, 17.29], [-3.65, 0.95, 17.44], [-5.87, 0.85, 18.38], [-1.52, 0.3, 17.96], [-1.64, 4.8, 18.12], [-4.12, -1.13, 18.35], [-4.59, 2.79, 18.44], [-7.3, -3.52, 7.41], [-7.48, 1.14, 7.6], [-9.07, -0.51, 7.58], [-11.41, 0.24, 7.59], [-6.85, -1.36, 7.85], [-11.11, -2.79, 7.98], [-8.95, -2.52, 8.72], [-9.81, 1.23, 9.04], [-7.55, 1.58, 9.79], [-11.95, 0.02, 9.95], [-7.25, -1.76, 10.1], [-9.7, -0.77, 10.14], [-11.1, -2.51, 10.35], [-9.39, -4.03, 10.5], [-7.16, -3.74, 11.27], [-8.01, 0.01, 11.51], [-10.04, -5.92, 12.23], [-10.15, -1.22, 12.44], [-5.46, -2.98, 12.59], [-7.9, -1.98, 12.65], [-9.31, -3.74, 12.79], [-9.42, 0.96, 13.0], [-7.19, 1.23, 13.69], [-6.19, -1.23, 13.99], [-10.04, -0.89, 14.73], [-8.31, -2.48, 14.91], [-9.77, -4.2, 15.06], [-6.0, -3.25, 15.08], [-9.33, 1.26, 15.3], [-7.57, -0.35, 15.54], [-11.45, 0.12, 16.38], [-10.63, -2.29, 16.4], [-7.64, -3.17, 17.02], [-7.68, 1.35, 17.16], [-9.38, -0.53, 17.35], [-10.43, -4.25, 17.49], [-7.19, -1.06, 18.08], [-5.57, -2.93, 18.34], [-9.24, -2.55, 18.47], [-8.33, -4.92, 18.26], [-5.71, 2.95, 30.99], [-3.68, 2.94, 30.14], [-4.66, 3.98, 28.46], [-2.63, 3.98, 27.6], [-5.71, 2.94, 25.89], [-3.68, 2.94, 25.04], [-4.65, 3.98, 23.34], [-2.62, 3.98, 22.45], [-3.61, 5.02, 20.73], [-3.72, 2.94, 20.11], [-7.82, 0.87, 30.99], [-5.78, 0.87, 30.14], [-6.76, 1.9, 28.46], [-4.73, 1.9, 27.6], [-7.82, 0.87, 25.89], [-5.78, 0.87, 25.04], [-6.77, 1.9, 23.35], [-4.72, 1.9, 22.51], [-5.69, 2.96, 20.85], [-5.81, 0.87, 20.14], [-9.92, -1.2, 30.99], [-7.89, -1.21, 30.14], [-8.87, -0.17, 28.46], [-6.84, -0.17, 27.6], [-9.92, -1.21, 25.89], [-7.89, -1.21, 25.04], [-8.88, -0.17, 23.33], [-6.85, -0.17, 22.5], [-7.85, 0.84, 20.77], [-7.86, -1.21, 20.0], [-1.65, 2.95, 30.99], [-9.99, -3.28, 30.14], [-10.97, -2.25, 28.46], [-8.94, -2.25, 27.6], [-1.65, 2.94, 25.89], [-9.99, -3.28, 25.04], [-10.97, -2.25, 23.32], [-8.94, -2.25, 22.49], [-9.9, -1.22, 20.76], [-9.98, -3.25, 20.09], [-3.75, 0.87, 30.99], [-1.72, 0.87, 30.14], [-2.7, 1.9, 28.46], [-0.67, 1.9, 27.6], [-3.75, 0.87, 25.89], [-1.72, 0.87, 25.04], [-2.69, 1.9, 23.32], [-0.67, 1.9, 22.45], [-1.65, 2.91, 20.72], [-1.7, 0.82, 19.97], [-5.85, -1.2, 30.99], [-3.82, -1.21, 30.14], [-4.8, -0.17, 28.46], [-2.77, -0.17, 27.6], [-5.86, -1.21, 25.89], [-3.82, -1.21, 25.04], [-4.8, -0.17, 23.34], [-2.76, -0.17, 22.48], [-3.74, 0.87, 20.77], [-3.84, -1.18, 20.19], [-7.96, -3.28, 30.99], [-5.93, -3.28, 30.14], [-6.91, -2.25, 28.46], [-4.88, -2.25, 27.6], [-7.96, -3.29, 25.89], [-5.92, -3.28, 25.04], [-6.91, -2.25, 23.34], [-4.88, -2.24, 22.53], [-5.86, -1.21, 20.79], [-5.9, -3.28, 20.06], [-10.06, -5.36, 30.99], [-9.85, 0.87, 30.14], [-9.01, -4.32, 28.46], [-8.8, 1.9, 27.6], [-10.06, -5.36, 25.89], [-9.85, 0.87, 25.04], [-9.02, -4.33, 23.32], [-8.79, 1.89, 22.49], [-7.97, -3.29, 20.78], [-9.85, 0.87, 20.08], [-3.61, 5.02, 30.99], [-1.57, 5.02, 30.14], [-0.74, -0.17, 28.46], [-10.9, -0.17, 27.6], [-3.61, 5.02, 25.89], [-1.57, 5.02, 25.04], [-0.73, -0.18, 23.31], [-10.91, -0.17, 22.46], [-10.06, -5.36, 20.71], [-1.55, 4.97, 19.91]], "relaxed_positions_A": [[-3.02, 2.71, 7.41], [-1.38, 1.14, 7.6], [-2.98, -0.51, 7.58], [-5.32, 0.24, 7.59], [-2.57, 4.87, 7.85], [-5.01, -2.79, 7.98], [-4.67, 3.71, 8.72], [-3.71, 1.23, 9.04], [-1.45, 1.58, 9.79], [-5.86, 0.02, 9.95], [-2.97, 4.47, 10.1], [-3.6, -0.77, 10.14], [-5.0, -2.51, 10.35], [-5.11, 2.19, 10.5], [-2.88, 2.49, 11.27], [-1.91, 0.01, 11.51], [-5.76, 0.31, 12.23], [-4.05, -1.22, 12.44], [-1.18, 3.25, 12.59], [-3.62, 4.25, 12.65], [-5.03, 2.49, 12.79], [-3.32, 0.96, 13.0], [-1.07, 1.27, 13.72], [-1.9, 5.05, 14.01], [-3.96, -0.94, 14.77], [-4.03, 3.82, 14.94], [-5.46, 1.94, 15.11], [-1.83, 3.03, 15.07], [-3.25, 1.29, 15.23], [-1.47, -0.17, 15.54], [-5.4, -0.07, 16.26], [-6.11, 3.62, 16.43], [-4.01, 4.43, 17.2], [-2.3, 2.77, 17.31], [-3.64, 0.95, 17.45], [-5.82, 0.77, 18.44], [-1.5, 0.31, 17.98], [-1.64, 4.8, 18.14], [-4.13, -1.13, 18.4], [-4.63, 2.77, 18.46], [-7.3, -3.52, 7.41], [-7.48, 1.14, 7.6], [-9.07, -0.51, 7.58], [-11.41, 0.24, 7.59], [-6.85, -1.36, 7.85], [-11.11, -2.79, 7.98], [-8.95, -2.52, 8.72], [-9.81, 1.23, 9.04], [-7.55, 1.58, 9.79], [-11.95, 0.02, 9.95], [-7.25, -1.76, 10.1], [-9.7, -0.77, 10.14], [-11.1, -2.51, 10.35], [-9.39, -4.03, 10.5], [-7.16, -3.74, 11.27], [-8.01, 0.01, 11.51], [-10.04, -5.92, 12.23], [-10.15, -1.22, 12.44], [-5.46, -2.98, 12.59], [-7.9, -1.98, 12.65], [-9.31, -3.74, 12.79], [-9.42, 0.96, 13.0], [-7.18, 1.25, 13.69], [-6.19, -1.23, 13.97], [-10.03, -0.87, 14.74], [-8.29, -2.44, 14.98], [-9.75, -4.17, 15.07], [-6.01, -3.23, 15.09], [-9.34, 1.29, 15.32], [-7.56, -0.29, 15.5], [-11.46, 0.12, 16.37], [-10.63, -2.28, 16.42], [-7.57, -3.23, 17.11], [-7.65, 1.26, 17.22], [-9.32, -0.55, 17.34], [-10.41, -4.25, 17.49], [-7.12, -1.13, 18.13], [-5.48, -3.01, 18.38], [-9.24, -2.57, 18.49], [-8.35, -4.98, 18.29], [-5.72, 2.92, 31.01], [-3.68, 2.92, 30.16], [-4.67, 3.96, 28.48], [-2.63, 3.96, 27.62], [-5.72, 2.92, 25.91], [-3.68, 2.92, 25.06], [-4.65, 3.96, 23.37], [-2.62, 3.96, 22.47], [-3.62, 4.99, 20.77], [-3.73, 2.91, 20.17], [-7.82, 0.85, 31.01], [-5.79, 0.85, 30.16], [-6.77, 1.88, 28.48], [-4.74, 1.88, 27.62], [-7.82, 0.84, 25.91], [-5.79, 0.84, 25.06], [-6.77, 1.87, 23.37], [-4.73, 1.88, 22.53], [-5.69, 2.93, 20.88], [-5.8, 0.84, 20.21], [-9.93, -1.23, 31.01], [-7.89, -1.23, 30.16], [-8.87, -0.19, 28.48], [-6.84, -0.19, 27.62], [-9.93, -1.23, 25.91], [-7.89, -1.23, 25.06], [-8.88, -0.19, 23.36], [-6.85, -0.2, 22.52], [-7.85, 0.82, 20.79], [-7.88, -1.25, 20.08], [-1.65, 2.92, 31.01], [-10.0, -3.3, 30.16], [-10.98, -2.27, 28.48], [-8.95, -2.27, 27.62], [-1.65, 2.92, 25.91], [-10.0, -3.31, 25.06], [-10.98, -2.27, 23.34], [-8.94, -2.27, 22.51], [-9.91, -1.24, 20.78], [-9.98, -3.27, 20.15], [-3.76, 0.85, 31.01], [-1.72, 0.85, 30.16], [-2.7, 1.88, 28.48], [-0.67, 1.88, 27.62], [-3.76, 0.84, 25.91], [-1.72, 0.84, 25.06], [-2.69, 1.89, 23.35], [-0.67, 1.88, 22.47], [-1.66, 2.89, 20.74], [-1.7, 0.8, 20.04], [-5.86, -1.23, 31.01], [-3.83, -1.23, 30.16], [-4.81, -0.19, 28.48], [-2.78, -0.19, 27.62], [-5.86, -1.23, 25.91], [-3.83, -1.23, 25.06], [-4.8, -0.19, 23.37], [-2.76, -0.18, 22.5], [-3.73, 0.84, 20.8], [-3.84, -1.21, 20.25], [-7.96, -3.3, 31.01], [-5.93, -3.3, 30.16], [-6.91, -2.27, 28.48], [-4.88, -2.27, 27.62], [-7.97, -3.31, 25.91], [-5.93, -3.31, 25.06], [-6.92, -2.27, 23.37], [-4.89, -2.27, 22.55], [-5.87, -1.23, 20.84], [-5.9, -3.3, 20.09], [-10.07, -5.38, 31.01], [-9.85, 0.85, 30.16], [-9.02, -4.34, 28.48], [-8.8, 1.88, 27.62], [-10.07, -5.38, 25.91], [-9.85, 0.84, 25.06], [-9.02, -4.35, 23.35], [-8.79, 1.87, 22.5], [-7.97, -3.31, 20.8], [-9.86, 0.85, 20.13], [-3.61, 5.0, 31.01], [-1.58, 5.0, 30.16], [-0.74, -0.19, 28.48], [-10.91, -0.19, 27.62], [-3.61, 4.99, 25.91], [-1.58, 5.0, 25.06], [-0.74, -0.19, 23.34], [-10.92, -0.19, 22.47], [-10.06, -5.37, 20.75], [-1.56, 4.95, 19.94]], "largest_force_eV_per_A": 0.063}, "notes_on_the_results": {"warnings": ["The joined cell has rearranged, moving an atom of Si in NiSi by 1.5 Å, and another search could end elsewhere."]}, "run_times": ["structure search with the learned potential PET-MAD and D3 (170 atoms): 395 s on 16 vCPUs (AMD EPYC).", "r²SCAN+rVV10 relaxation of a slab in our DFT code, 7 runs (80 to 170 atoms): 107 to 1,125 s each on 16 vCPUs (AMD EPYC, Intel Xeon).", "r²SCAN+rVV10 single point of a slab in our DFT code, 3 runs (170 atoms): 297 to 740 s each on 60 vCPUs (Intel Xeon).", "r²SCAN+rVV10 single point of a slab in our DFT code, 4 runs (80 to 90 atoms): 103 to 141 s each on 16 vCPUs (AMD EPYC, Intel Xeon)."]}